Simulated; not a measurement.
{"formula": "KNH2SO3", "space_group": "Pbcm", "property": "surface energy and band edges", "of": {"face": "(0 1 0)", "termination": "2 O, with 2 H at 0.46 Å beneath it as cut"}, "method": {"name": "r²SCAN on a slab, with HSE06 for the band edges that are marked so", "program": "dft", "known_error": "In our tests on ten faces, ionisation energies were on average 0.4 eV off in HSE06 and 0.8 in r²SCAN, and up to 1.1 and 1.7 too low (MgO), and seven faces' affinities 0.3 and 0.4 eV off on average, and up to 0.9 and 1.2; the surface energy is untested."}, "notes": ["The band edges are the crystal's own, and leave out the face's states in the gap.", "The cut breaks 8.3 K–O (2.78 Å) bonds per nm², for the two new faces together.", "The slab is bare and stoichiometric. A learned potential (PET-OMat) chose its cut and starting positions, from which r²SCAN relaxed it, with its middle held. A reconstruction may have been missed.", "The remaining notes are on the crystal's structure and ground state.", "The gap in r²SCAN is typically 20 to 30% too narrow, by our tests."], "caution": "Some of these results are doubtful; see the notes after them.", "structure": {"cell": {"a": 5.915, "b": 8.299, "c": 8.194}, "sites": [["K", "4c", 0.1528, 0.25, 0], ["N", "4d", 0.2122, 0.6801, 0.25], ["H", "8e", 0.2638, 0.6185, 0.1489], ["S", "4d", 0.328, 0.8622, 0.25], ["O", "4d", 0.4252, 0.3472, 0.25], ["O", "8e", 0.2421, 0.5636, 0.6005]], "relaxed_in": "r²SCAN", "starting_structure": "a calculated one from the Materials Project", "slab": {"atoms": 96, "thickness_A": 24.9, "surface_cell": {"a": 5.91, "b": 8.19, "gamma": 90.0}}}, "values": {"surface_energy_J_per_m2": 0.17, "ionisation_energy_eV": 7.46, "electron_affinity_eV": 1.45, "ionisation_energy_hse06_eV": 8.29, "electron_affinity_hse06_eV": 1.14, "gap_at_face_eV": 5.77, "filled_surface_states_above_valence_top_eV": 0.24, "tensile_surface_stress_averaged_over_directions_N_per_m": 0.1, "outer_atoms_move_out_from_slab_middle_A": {"O": -0.1}}, "ground_state": {"method": "r²SCAN", "program": "dft", "energy_above_hull_meV_per_atom": 69, "magnetic_order": "none"}, "notes_on_the_results": {"notes": ["The gap is wider than any in our tests, so the band edges may be off by more than in those."]}, "run_times": {"this_property": ["The learned potential PET-OMat, first guess at the structure, which DFT may not use (32 atoms): 11 s on 4 vCPUs (Intel Xeon).", "The learned potential PET-OMat, screening and relaxations of candidate slabs, 3 runs (at most 128 atoms): from 2.8 min (1 face) to 15 min (12 faces) on 16 vCPUs, summing to 22 min.", "r²SCAN relaxation in a fixed cell, 8 runs (cell with vacuum): from 21 s (64 atoms, 4 k-points, 6 steps) to 44 s (96 atoms, 6 k-points, 7 steps) on 16 vCPUs (AMD EPYC), summing to 4.1 min.", "r²SCAN single point, 10 runs (cell with vacuum): from 9 s (64 atoms, 6 k-points) to 33 s (96 atoms, 8 k-points) on 16 vCPUs (AMD EPYC), summing to 3.2 min.", "r²SCAN single point, 5 runs: from 18 s (32 atoms, 45 k-points) to 50 s (64 atoms, 4 k-points, cell with vacuum) on 4 vCPUs (Intel Xeon), summing to 2.8 min.", "r²SCAN single point with band energies, 4 runs (96 atoms, cell with vacuum): from 36 s (9 k-points, bands at 16 k-points) to 66 s (8 k-points, bands at 22 k-points) on 16 vCPUs (AMD EPYC), summing to 3.5 min.", "r²SCAN single point with band energies (32 atoms, 16 k-points, bands at 1 k-point): 28 s on 4 vCPUs (Intel Xeon).", "HSE06 single point (32 atoms, 16 k-points): 18 s on 16 vCPUs (AMD EPYC).", "HSE06 single point, 4 runs (64 atoms, cell with vacuum): from 36 s (4 k-points) to 81 s (6 k-points) on 16 vCPUs (AMD EPYC), summing to 4.2 min.", "Together these used 10 vCPU-hours.", "These runs were for 4 cuts of its faces together."]}}